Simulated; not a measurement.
{"formula": "BaY2PtO5", "space_group": "P4/mbm", "property": "relaxed structure and formation energy", "method": {"name": "r²SCAN", "program": "dft", "known_error": "On oxides and halides in our tests, it missed measured formation enthalpies by 0.07 eV per atom and volumes by 1% on average. Its competing phases and elements may have used any of our builds. Put on one zero, their energies agreed within 0.13 meV per atom in nine of ten, but about one magnetic run in fifty ended in another state."}, "notes": ["A learned potential took the relaxation's first steps, and DFT finished it. No distortion of lower symmetry was looked for, except any that an order of spins or orbitals brings, so the crystal may be unstable against one.", "The values with spin–orbit coupling rest on a further run, with no atom moved. All the others leave it out.", "The hull is built from a list of measured and predicted phases of these elements, in the same method. Most of those were relaxed by a learned potential and then loosely by DFT, which in a few left the potential's cell as it was.", "In our tests the cohesive energies of 22 transition metals missed by 0.4 eV per atom on average, and a compound carries its elements' errors in proportion.", "A label such as O1 counts that element's sites, in the structure's order.", "The formation energy is relative to bcc Ba, hcp Y (ferromagnetic in r²SCAN, unlike the real metal; the moments lower that metal by about 40 meV per Y atom), fcc Pt and O₂ molecules.", "Our list of phases has no other structure of this formula, so none was compared.", "In our tests on compounds of Rh, Ir, Pd, Pt or Au with oxygen or a halogen, the gap in r²SCAN was typically 30 to 50% narrower than HSE06's, which may itself be too wide.", "With spin–orbit coupling a gap in r²SCAN is usually too narrow, so it needn't be nearer the real one than the gap without."], "structure": {"cell": {"a": 6.542, "c": 5.887}, "sites": [["Ba", "2a", 0, 0, 0], ["Y", "4h", 0.1743, 0.6743, 0.5], ["Pt", "2d", 0, 0.5, 0], ["O", "2b", 0, 0, 0.5], ["O", "8k", 0.3606, 0.8606, 0.2616]], "relaxed_in": "r²SCAN", "before_relaxation": {"source": "a calculated one from the Alexandria database", "space_group": "P4/mbm", "cell": {"a": 6.613, "c": 5.953}, "sites": [["Ba", "2a", 0, 0, 0], ["Y", "4h", 0.1745, 0.6745, 0.5], ["Pt", "2d", 0, 0.5, 0], ["O", "2b", 0, 0, 0.5], ["O", "8k", 0.3613, 0.8613, 0.2625]]}}, "values": {"formation_energy_eV_per_atom": -2.957, "energy_above_hull_meV_per_atom": 8, "cohesive_energy_eV_per_atom": 6.31, "band_gap_eV": 3.11, "gap_is_direct": false, "least_direct_gap_eV": 3.16, "density_g_per_cm3": 7.78, "volume_Å3_per_atom": 14.0, "magnetic_order": "none", "formation_energy_with_spin_orbit_eV_per_atom": -2.954, "band_gap_with_spin_orbit_eV": 2.92, "least_direct_gap_with_spin_orbit_eV": 3.0, "dimensions_of_bonding": 3, "is_polar": false, "nearest_neighbours_Å": {"Pt–O": 2.01, "Y–O": 2.22, "Ba–O": 2.94}, "neighbours": {"Ba": "10 O (2 at 2.94 and 8 at 2.96 Å)", "Y": "8 O (2 at 2.22, 2 at 2.42 and 4 at 2.50 Å)", "Pt": "4 O at 2.01 Å [PtO₄ square, angles 80 to 100°]", "O1": "4 Y at 2.42 Å and 2 Ba at 2.94 Å", "O2": "1 Pt at 2.01 Å, 3 Y (1 at 2.22 and 2 at 2.50 Å) and 2 Ba at 2.96 Å"}, "shortest_distances_of_other_pairs_Å": {"Y–Y": 3.22, "Ba–Pt": 3.27, "Y–Pt": 3.36, "Ba–Y": 3.81}, "lowest_mixture_of_other_formulas": [{"formula": "Y2O3", "space_group": "Ia-3", "share_of_atoms": 0.556, "formation_energy_eV_per_atom": -3.871, "structure_is_from": "the Materials Project"}, {"formula": "Ba4Pt3O9", "space_group": "P1", "share_of_atoms": 0.296, "formation_energy_eV_per_atom": -1.93, "structure_is_from": "the Materials Project"}, {"formula": "Ba2PtO3", "space_group": "Immm", "share_of_atoms": 0.111, "formation_energy_eV_per_atom": -2.184, "structure_is_by_analogy": true}, {"formula": "Pt", "share_of_atoms": 0.037}], "energy_above_that_mixture_meV_per_atom": 8}, "notes_on_the_results": {"notes": ["Through its 10 O, Ba shares faces with 8 Y, edges with 4 Ba and 4 Pt, and corners with 2 Ba and 8 Y. Through its 8 O, Y shares faces with 4 Ba and 5 Y, edges with 2 Pt, and corners with 4 Ba, 2 Y and 2 Pt. Through its 4 O, Pt shares edges with 4 Ba and 4 Y, and corners with 4 Y.", "The relaxed crystal is itself among the listed phases, one built by analogy with a form of BaSm₂PtO₅.", "No moments survive from a start with parallel spins.", "The band gap is indirect, from Z to a point near k = (0.31, 0.22, 0.5). The least direct gap lies at M. Here k is in the reciprocal axes of the conventional cell."]}, "run_times": {"relaxation_and_ground_state": ["The learned potential PET-MAD, first guess at the structure, which DFT may not use (18 atoms): 10 s on 4 vCPUs (Intel Xeon).", "r²SCAN single point, 3 runs (18 atoms): from 10 s (36 k-points) to 19 s (144 k-points) on 4 vCPUs (AMD EPYC), summing to 44 s.", "r²SCAN relaxation (18 atoms, 36 k-points, 5 steps): 15 s on 4 vCPUs (AMD EPYC).", "r²SCAN single point with band energies, 3 runs (18 atoms, 36 k-points): from 12 s (bands at 17 k-points) to 20 s (bands at 46 k-points) on 4 vCPUs (AMD EPYC), summing to 49 s.", "r²SCAN+SOC single point with band energies, 2 runs (18 atoms, 36 k-points): 15 s (bands at 11 k-points) and 16 s (with a search for the band edges over many further k-points) on 16 vCPUs (AMD EPYC).", "Together these used 16 vCPU-minutes."]}}